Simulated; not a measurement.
{"formula": "Y2NiPt3In2", "space_group": "P3m1", "property": "relaxed structure and formation energy", "method": {"name": "r²SCAN", "program": "our DFT code", "known_error": "On alloys and other crystals with few anions or none in our tests, it missed measured formation enthalpies by 0.05 eV per atom and volumes by 1.5% on average. Its competing phases and elements may have used any of our builds. Put on one zero, their energies agreed within 0.13 meV per atom in nine of ten, but about one magnetic run in fifty ended in another state."}, "notes": ["A learned potential took the relaxation's first steps, and DFT finished it. No distortion of lower symmetry was looked for, except any that an order of spins or orbitals brings, so the crystal may be unstable against one.", "The values with spin–orbit coupling rest on a further run, with no atom moved. All the others leave it out. In our tests on six compounds, our DFT code and VASP differed by 0.01 eV per atom on average in the coupling's effect on the formation energy.", "The hull is built from a list of measured and predicted phases of these elements, in the same method. Most of those were relaxed by a learned potential and then loosely by DFT, which in a few left the potential's cell as it was.", "In our tests the cohesive energies of 22 transition metals missed by 0.4 eV per atom on average, and a compound carries its elements' errors in proportion.", "The states at the Fermi level are averaged over about 0.1 eV.", "A label such as Y1 counts that element's sites, in the structure's order.", "The formation energy is relative to hcp Y (ferromagnetic in r²SCAN, unlike the real metal; the moments lower that metal by about 40 meV per Y atom), ferromagnetic fcc Ni, fcc Pt and tetragonal In.", "Our list of phases has no other structure of this formula, so none was compared."], "structure": {"cell": {"a": 4.516, "c": 8.882}, "sites": [["Y", "1a", 0, 0, 0], ["Y", "1b", "1/3", "2/3", 0.4942], ["Ni", "1a", 0, 0, 0.3304], ["Pt", "1a", 0, 0, 0.6411], ["Pt", "1b", "1/3", "2/3", 0.1655], ["Pt", "1b", "1/3", "2/3", 0.8386], ["In", "1c", "2/3", "1/3", 0.2555], ["In", "1c", "2/3", "1/3", 0.7445]], "relaxed_in": "r²SCAN", "before_relaxation": {"source": "a calculated one from the Open Quantum Materials Database", "space_group": "P3m1", "cell": {"a": 4.558, "c": 8.949}, "sites": [["Y", "1a", 0, 0, 0], ["Y", "1b", "1/3", "2/3", 0.4954], ["Ni", "1a", 0, 0, 0.3318], ["Pt", "1a", 0, 0, 0.6405], ["Pt", "1b", "1/3", "2/3", 0.1649], ["Pt", "1b", "1/3", "2/3", 0.8395], ["In", "1c", "2/3", "1/3", 0.256], ["In", "1c", "2/3", "1/3", 0.7445]]}}, "values": {"formation_energy_eV_per_atom": -0.912, "energy_above_hull_meV_per_atom": 47, "cohesive_energy_eV_per_atom": 5.25, "band_gap_eV": 0.0, "states_at_fermi_level_per_eV_per_atom": 0.6, "unenhanced_sommerfeld_coefficient_mJ_per_K2_per_mol_of_atoms": 1.41, "density_g_per_cm3": 11.13, "volume_Å3_per_atom": 19.61, "magnetic_order": "none", "formation_energy_with_spin_orbit_eV_per_atom": -0.889, "band_gap_with_spin_orbit_eV": 0.0, "states_at_fermi_level_with_spin_orbit_per_eV_per_atom": 0.58, "dimensions_of_bonding": 3, "is_polar": true, "nearest_neighbours_Å": {"Ni–In": 2.69, "Pt–In": 2.73, "Ni–Pt": 2.76, "Y–Pt": 2.92, "Y–Ni": 2.94}, "neighbours": {"Y1": "1 Ni at 2.94 Å, 7 Pt (3 at 2.98, 3 at 2.99 and 1 at 3.19 Å) and 6 In at 3.46 Å", "Y2": "5 Pt (4 at 2.92 and 1 at 3.06 Å), 3 Ni at 2.99 Å and 6 In (3 at 3.36 and 3 at 3.43 Å)", "Ni": "3 In at 2.69 Å, 4 Pt (1 at 2.76 and 3 at 2.99 Å) and 4 Y (1 at 2.94 and 3 at 2.99 Å)", "Pt1": "1 Ni at 2.76 Å, 3 In at 2.76 Å, 4 Y (3 at 2.92 and 1 at 3.19 Å) and 3 Pt at 3.14 Å", "Pt2": "3 In at 2.73 Å, 1 Pt at 2.90 Å, 4 Y (1 at 2.92 and 3 at 2.99 Å) and 3 Ni at 2.99 Å", "Pt3": "3 In at 2.74 Å, 4 Pt (1 at 2.90 and 3 at 3.14 Å) and 4 Y (3 at 2.98 and 1 at 3.06 Å)", "In1": "3 Ni at 2.69 Å, 3 Pt at 2.73 Å and 6 Y (3 at 3.36 and 3 at 3.46 Å)", "In2": "6 Pt (3 at 2.74 and 3 at 2.76 Å) and 6 Y (3 at 3.43 and 3 at 3.46 Å)"}, "lowest_mixture_of_other_formulas": [{"formula": "YPt2In", "space_group": "P6_3/mmc", "share_of_atoms": 0.5, "formation_energy_eV_per_atom": -1.073, "structure_is_from": "the Materials Project"}, {"formula": "YPtIn", "space_group": "P-62m", "share_of_atoms": 0.375, "formation_energy_eV_per_atom": -1.126, "structure_is_from": "the Materials Project"}, {"formula": "Ni", "share_of_atoms": 0.125}], "energy_above_that_mixture_meV_per_atom": 47}, "notes_on_the_results": {"notes": ["No lower state came from starting with parallel or opposed spins."]}, "run_times": {"relaxation_and_ground_state": ["The learned potential PET-OMat, first guess at the structure, which DFT may not use (8 atoms): 13 s on 4 vCPUs (AMD EPYC).", "Our DFT code, r²SCAN single point, 7 runs (8 atoms): from 11 s (243 k-points, light settings) to 26 s (726 k-points) on 4 vCPUs (AMD EPYC), summing to 2.0 min.", "Our DFT code, r²SCAN single point, 3 runs (16 atoms, 128 k-points, spin-polarised, light settings): 14 to 26 s each on 16 vCPUs (AMD EPYC), summing to 63 s.", "Our DFT code, r²SCAN relaxation (8 atoms, 288 k-points, 5 steps): 12 s on 16 vCPUs (AMD EPYC).", "Our DFT code, r²SCAN single point with band energies (8 atoms, 375 k-points, bands at 208 k-points): 16 s on 16 vCPUs (AMD EPYC).", "Our DFT code, r²SCAN single point with density of states (8 atoms, 196 k-points, 1,568-point k-mesh for the density of states): 11 s on 16 vCPUs (AMD EPYC).", "Our DFT code, r²SCAN+SOC single point with density of states (8 atoms, 196 k-points, 1,568-point k-mesh for the density of states): 31 s on 16 vCPUs (AMD EPYC).", "Together these used 44 vCPU-minutes."]}}